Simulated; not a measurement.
{"formula": "HfW2O8", "space_group": "P2_13", "property": "piezoelectric response", "method": {"name": "r²SCAN, from the Berry phases and stresses of strained cells, the Born charges and the vibrations at Γ, at 0 K", "program": "dft", "known_error": "In our tests of r²SCAN on three crystals like wurtzite, d₃₃ was 2 to 20% from the measured one, and a soft crystal's coefficients, or those whose electrons' and atoms' parts largely cancel, can be much further off."}, "notes": ["The coefficients are the independent ones of one domain, in Voigt's notation, with x along a and y in the plane of a and b. e is for a held strain, and d for a free crystal.", "The values leave out spin–orbit coupling.", "The remaining notes are on the crystal's structure and ground state.", "In a wide-gap oxide of Ti, V, Nb, Ta, Mo or W, the gap in r²SCAN is typically 0 to 15% below the measured edge of absorption, by our tests."], "structure": {"cell": {"a": 9.171}, "sites": [["Hf", "4a", 0.2515, 0.2515, 0.2515], ["W", "4a", 0.5912, 0.5912, 0.5912], ["W", "4a", 0.8509, 0.8509, 0.8509], ["O", "4a", 0.4834, 0.4834, 0.4834], ["O", "4a", 0.7418, 0.7418, 0.7418], ["O", "12b", 0.038, 0.8069, 0.8179], ["O", "12b", 0.0446, 0.3028, 0.1879]], "relaxed_in": "r²SCAN", "starting_structure": "a calculated one from the Materials Project"}, "values": {"largest_longitudinal_e_C_per_m2": 0.19, "largest_longitudinal_d_pC_per_N": 3.2, "largest_shear_d_pC_per_N": 5.6, "size_of_hydrostatic_d_pC_per_N": 0.0, "largest_longitudinal_g_mV_m_per_N": 35.1, "largest_thickness_coupling_k2_percent": 0.3, "largest_shear_thickness_coupling_k2_percent": null, "largest_clamped_film_e31f_C_per_m2": 0.24, "largest_harvesting_figure_GPa": 0.6, "e_C_per_m2": {"e14": 0.17}, "d_pC_per_N": {"d14": 5.6}, "elastic_constants_GPa": {"C11": 161, "C12": 74.4, "C44": 29.5}}, "ground_state": {"method": "r²SCAN", "program": "dft", "energy_above_hull_meV_per_atom": 40, "magnetic_order": "none"}, "notes_on_the_results": {"notes": ["The longitudinal e is largest in size along [111], at +0.19 C/m². Of that, +0.24 comes from the electrons with the atoms held, and −0.05 from the atoms' shifts, to which the vibration at 757 cm⁻¹ (90% O, by kinetic energy) gives −0.26.", "A plate's most nearly longitudinal thickness vibration has a coupling k² of up to 0.3%, with the plate's normal along [111]. Along it, the static permittivity with the cell held is 10.3, and the stiffness against stretching is 143 GPa. A shear thickness vibration's k² is too unsure to count as a result, since a small error in the forces would change it by more than a quarter.", "In a film that its substrate holds in the plane, the transverse coefficient e₃₁,f, which is the charge on its faces for a stretch in the plane, is up to 0.24 C/m² in size, with the film's normal along (x, y, z) = (0.44, 0.44, 0.79). The harvesting figure e₃₁,f²/ε is up to 0.6 GPa, with the normal along (x, y, z) = (0.44, 0.44, 0.79), where the film's relative permittivity is 10.4.", "In size, the largest longitudinal d is 3.2 pC/N, along [111]. The largest voltage coefficient g of a plate with electrodes on its faces, which is d over the free crystal's permittivity, both along its normal, is 35.1 mV m/N, along [111]. The largest shear coefficient of any cut is 5.6 pC/N in size, with the field along [001], and the shear in the plane normal to the field. The crystal isn't polar, so an equal pressure on all sides gives no polarisation.", "Those oversensitive figures came out as follows: the shear k² 1.0%."]}, "run_times": {"this_property": ["r²SCAN DFPT Γ-point phonons, permittivity and Born charges with their ground state (44 atoms, 3×3×3 k-mesh): 41 min on 16 vCPUs (AMD EPYC).", "r²SCAN single point with Berry-phase polarisation (44 atoms, 3×3×3 k-mesh): 2.3 min on 4 vCPUs (AMD EPYC).", "r²SCAN single point with Berry-phase polarisation, 2 runs (44 atoms, 3×3×3 k-mesh): 90 to 96 s each on 16 vCPUs (AMD EPYC).", "Together these used 12 vCPU-hours."]}}